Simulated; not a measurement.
{"guest": "Sb", "face": "Cu(111)", "about": "Sb in place of Cu, from the face inwards. That bears on whether it gathers at the face of a growing film of Cu, or is buried in it.", "method": "Plane-wave PAW DFT in VASP 6.6.1, with its usual datasets at 450 eV. rev-vdW-DF2 made the structures, from the proposals of the learned potential PET-MAD. RPBE, BEEF-vdW and r²SCAN+rVV10 are single points on those, with all lengths scaled to each one's own lattice. The face is an ideal one, in a small cell with no other defect, and energies are electronic unless they say otherwise. The slab is Cu54, 10.4 Å thick with its lowest 18 atoms held, in a cell of 0.51 nm² by 23.9 Å. Its k-mesh is 3×3 for structures and 7×7 for energies, which are extrapolated from a Gaussian smearing of 0.2 eV, and have a dipole correction. The slab's runs have no spin, and each state was tested for a magnet from one start in rev-vdW-DF2. Against rev-vdW-DF2's, lengths are +2.0% in RPBE, +1.6% in BEEF-vdW, -1.0% in r²SCAN+rVV10. The guest is counted from SbH3 less 3/2 H2, in the gas, and the atom that it replaces from solid Cu.", "search": "One Cu atom was replaced in each of 3 of its planes. At each site, PET-MAD relaxed 32 starts up to 1.5 Å off the site, and DFT the lowest one or two that stayed within 2.4 Å of it and left the other atoms on theirs. Any structure in which whole planes of the film had slid was set aside, even if lower, since these values are for the unfaulted film. The guest may be lower between the atoms, on top of the face, or where a neighbour has filled the site, none of which is sought here, and nor is any barrier.", "known_errors": ["Our check against measurements, mostly quoted ones, had only lone atoms in pure metals, with no halogen and only two on a lattice site. It added the interstitials' zero-point energies. For the deepest H's energy against the enthalpy of solution in the bulk, in 14 cases (H), rev-vdW-DF2 was off by a mean 0.11 eV (24% of their mean size), and by 21% in the changes between them, which met our mark. The first figure is 42% in RPBE, 52% in BEEF-vdW and 23% in r²SCAN+rVV10. For the face's state against the deepest, beside the enthalpy of segregation, in 15 cases (C, S, Si and H), rev-vdW-DF2 was off by a mean 0.29 eV (23% of their mean size), and by 56% in the changes between them, which missed our mark. The first figure is 25% in RPBE, 25% in BEEF-vdW and 30% in r²SCAN+rVV10. Those on a lattice site were off by 0.70 eV (50%) and 0.75 eV (79%), against measurements that we had marked beforehand as weak.", "In random samples, the differences between a case's states and tops moved by a mean 0.01 eV (1% of their mean size) and at most 0.10 eV, in 174 cases, with two more k-points each way in rev-vdW-DF2. Lone atoms' formation energies then moved by a mean 0.01 eV (1% of their mean size) and at most 0.14 eV, in 171 cases. The Bader charges' grid wasn't tested.", "Our DFT code, a second code with its own datasets, differed on the energies between states and tops by a mean 0.02 eV (1% of their mean size) and at most 0.14 eV, in 122 cases, and in r²SCAN+rVV10 by a mean 0.02 eV (1% of their mean size) and at most 0.15 eV, in 122 cases. It didn't repeat the formation energies.", "On lattice sites, a larger slab moved those differences in rev-vdW-DF2 by a mean 0.11 eV (13% of their mean size) and at most 0.53 eV, in 18 cases, and the formation energies by a mean 0.09 eV (5% of their mean size) and at most 0.59 eV, in 20 cases.", "Between the atoms, a larger slab moved those differences in rev-vdW-DF2 by a mean 0.08 eV (4% of their mean size) and at most 0.37 eV, in 9 cases, and the formation energies by a mean 0.05 eV (4% of their mean size) and at most 0.20 eV, in 9 cases.", "With three times the starts, on the same potential, 1 of 119 states and 1 of 15 tops were new or over 0.05 eV lower."], "sites": [{"site_under_the_outermost_atoms_Å": 0.0, "the_guest_lies": "in the site", "formation_energy_eV": {"rev-vdW-DF2": -2.42, "RPBE": -1.89, "BEEF-vdW": -2.18, "r²SCAN+rVV10": -2.57, "range": "0.68 eV, 30% of their mean size", "signs": "agree"}, "energy_over_that_at_4.1_Å_eV": {"rev-vdW-DF2": -1.69, "RPBE": -1.5, "BEEF-vdW": -1.45, "r²SCAN+rVV10": -1.98, "range": "0.53 eV, 32% of their mean size", "signs": "agree"}, "in_rev-vdW-DF2": {"move_off_the_site_Å": 0.8, "height_over_the_clean_face's_outermost_atoms_Å": 0.8, "nearest_neighbours_Å": {"Cu": [2.69, 2.69, 2.69, 2.69, 2.7, 2.7, 3.19, 3.19, 3.19]}, "bader_charge_e": 0.04, "largest_move_of_a_film_atom_Å": 0.04, "it_and_its_neighbours_Å": "Sb 0.00 0.00 0.80; Cu 2.57 0.00 0.00; Cu 1.28 2.23 0.00; Cu 1.28 -2.23 0.00; Cu -1.29 2.23 0.00; Cu -1.29 -2.23 0.00; Cu -2.58 0.00 0.00; Cu 0.00 -1.45 -2.04; Cu -1.26 0.73 -2.04; Cu 1.26 0.73 -2.05"}}, {"site_under_the_outermost_atoms_Å": 2.1, "the_guest_lies": "in the site", "formation_energy_eV": {"rev-vdW-DF2": -0.72, "RPBE": -0.35, "BEEF-vdW": -0.7, "r²SCAN+rVV10": -0.54, "range": "0.37 eV, 64% of their mean size", "signs": "agree"}, "energy_over_that_at_4.1_Å_eV": {"rev-vdW-DF2": 0.01, "RPBE": 0.03, "BEEF-vdW": 0.03, "r²SCAN+rVV10": 0.05, "range": "0.04 eV, of values near zero", "signs": "too near zero to tell"}, "in_rev-vdW-DF2": {"move_off_the_site_Å": 0.08, "height_over_the_clean_face's_outermost_atoms_Å": -1.98, "nearest_neighbours_Å": {"Cu": [2.61, 2.61, 2.61, 2.61, 2.61, 2.61, 2.68, 2.68, 2.68, 2.7, 2.7, 2.7]}, "bader_charge_e": 0.2, "largest_move_of_a_film_atom_Å": 0.26, "it_and_its_neighbours_Å": "Sb 0.00 0.00 -1.98; Cu 1.31 -2.26 -2.00; Cu -1.31 -2.26 -2.00; Cu 1.30 2.26 -2.00; Cu -1.31 2.26 -2.00; Cu -2.61 0.00 -2.00; Cu 2.61 0.00 -2.00; Cu 1.31 0.75 -4.19; Cu -1.31 0.75 -4.19; Cu 0.00 -1.51 -4.19; Cu -1.31 -0.75 0.25; Cu 1.31 -0.75 0.25; Cu 0.00 1.51 0.25"}}, {"site_under_the_outermost_atoms_Å": 4.1, "the_guest_lies": "in the site", "formation_energy_eV": {"rev-vdW-DF2": -0.73, "RPBE": -0.39, "BEEF-vdW": -0.73, "r²SCAN+rVV10": -0.59, "range": "0.34 eV, 56% of their mean size", "signs": "agree"}, "in_rev-vdW-DF2": {"move_off_the_site_Å": 0.06, "height_over_the_clean_face's_outermost_atoms_Å": -4.09, "nearest_neighbours_Å": {"Cu": [2.62, 2.62, 2.62, 2.62, 2.62, 2.62, 2.66, 2.66, 2.66, 2.66, 2.66, 2.66]}, "bader_charge_e": 0.17, "largest_move_of_a_film_atom_Å": 0.16, "it_and_its_neighbours_Å": "Sb 0.00 0.00 -4.09; Cu 1.31 -2.26 -4.10; Cu -1.31 -2.26 -4.10; Cu 2.62 0.00 -4.10; Cu -2.62 0.00 -4.10; Cu -1.31 2.27 -4.10; Cu 1.31 2.27 -4.10; Cu -1.32 -0.76 -1.91; Cu 1.32 -0.76 -1.91; Cu 0.00 1.52 -1.91; Cu 1.31 0.76 -6.27; Cu -1.31 0.76 -6.27; Cu 0.00 -1.51 -6.27"}}], "run_times": ["rev-vdW-DF2 single points on a crystal at several volumes in VASP (1 atoms): 406 s on 16 vCPUs (AMD EPYC).", "RPBE single points on a crystal at several volumes in VASP (1 atoms): 24 s on 16 vCPUs (AMD EPYC).", "BEEF-vdW single points on a crystal at several volumes in VASP (1 atoms): 333 s on 16 vCPUs (AMD EPYC).", "r²SCAN+rVV10 single points on a crystal at several volumes in VASP (1 atoms): 81 s on 16 vCPUs (AMD EPYC).", "a search with the learned potential PET-MAD, 4 runs (54 atoms): 35 to 53 s each on 16 vCPUs (AMD EPYC, Intel Xeon).", "rev-vdW-DF2 relaxation of a slab in VASP, with the learned potential PET-MAD choosing the steps, 5 runs (54 atoms): 520 to 948 s each on 16 vCPUs (AMD EPYC).", "rev-vdW-DF2 single point on a slab in VASP, with Bader's charges by critic2, 4 runs (54 atoms): 702 to 1,559 s each on 16 vCPUs (AMD EPYC, Intel Xeon).", "RPBE, BEEF-vdW and r²SCAN+rVV10 single points on a slab in VASP, 4 runs (54 atoms): 5,992 to 7,556 s each on 16 vCPUs (AMD EPYC).", "rev-vdW-DF2 test for spin in VASP, 4 runs (54 atoms): 905 to 1,084 s each on 16 vCPUs (AMD EPYC).", "rev-vdW-DF2 relaxation of a molecule, and its single points in four functionals, in VASP, 2 runs (2 to 4 atoms): 132 to 213 s each on 16 vCPUs (AMD EPYC)."]}